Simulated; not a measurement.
{"formula": "BaGd2PdO5", "space_group": "P4/mbm", "property": "effective masses", "method": {"name": "r²SCAN without spin–orbit coupling or phonons, as the bare bands' conductivity masses, averaged over each edge's carriers at 300 K", "program": "The DFT code and BoltzTraP2 26.3.1", "known_error": "We have no test on magnets or on bands as narrow as its electrons' and holes', whose masses depend strongly on the functional, and whose real carriers often hop as small polarons."}, "notes": ["A carrier's mass is the harmonic mean over directions.", "The distance to the next band is the least at one k-point, among the states within 0.1 eV of the edge.", "Spin–orbit coupling on its heavy atoms can change the masses markedly.", "The moments are held in their order, which a real crystal may have lost at 300 K. Another order, even of nearly the same energy, can halve or double a heavy mass.", "Coordinates of k are in the reciprocal axes of the conventional cell.", "The remaining notes are on the crystal's structure and ground state.", "The gap in r²SCAN is typically 20 to 30% too narrow, by our tests.", "r²SCAN can choose the wrong magnetic order, or give one to a crystal that really has none."], "structure": {"cell": {"a": 6.608, "c": 5.882}, "sites": [["Ba", "2a", 0, 0, 0], ["Gd", "4h", 0.1736, 0.6736, 0.5], ["Pd", "2d", 0, 0.5, 0], ["O", "2b", 0, 0, 0.5], ["O", "8k", 0.3586, 0.8586, 0.2548]], "relaxed_in": "r²SCAN", "starting_structure": "a measured one from the Crystallography Open Database"}, "values": {"electron_mass_mₑ": 3.3, "electron_masses_by_direction_mₑ": {"in the ab plane": 4.5, "along c": 2.1}, "electron_density_of_states_mass_mₑ": 5.7, "effective_density_of_conduction_states_at_300_K_per_cm3": 3.4e+20, "conduction_bottom_at": "near k = (0.28, 0.28, 0.5)", "distance_to_the_next_conduction_band_of_its_spin_eV": 0.02, "hole_mass_mₑ": 3.2, "hole_masses_by_direction_mₑ": {"in the ab plane": 3.6, "along c": 2.6}, "hole_density_of_states_mass_mₑ": 5.7, "effective_density_of_valence_states_at_300_K_per_cm3": 3.4e+20, "valence_top_at": "Z", "distance_to_the_next_valence_band_of_its_spin_eV": 0.0}, "ground_state": {"method": "r²SCAN", "program": "dft", "energy_above_hull_meV_per_atom": 0, "magnetic_order": "antiferromagnetic"}, "notes_on_the_results": {"notes": ["The conduction band comes within 0.02 eV of its bottom at a point near k = (0.32, 0.25, 0.5) too."]}, "run_times": {"this_property": ["r²SCAN single point with band energies, 7 runs (18 atoms, 144 k-points, spin-polarised): from 18 s (bands at 45 k-points) to 49 s (bands at 320 k-points) on 16 vCPUs (AMD EPYC), summing to 4.0 min.", "BoltzTraP2, band interpolation and Boltzmann transport (18 atoms, 16 bands, 676 irreducible k-points): 31 s on 4 vCPUs (AMD EPYC).", "Together these used 67 vCPU-minutes."]}}